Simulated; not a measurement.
{"formula": "Co3Sn5Sb", "space_group": "P2/m", "property": "magnetic ground state among collinear orders", "method": {"name": "r²SCAN", "program": "dft", "known_error": "On metals of V to Ni other than oxides and halides in our tests, it told rightly whether a magnet has a net moment or is an antiferromagnet in 82 of 96, made strong magnets' net moments 14% too large on average, and gave moments to 13 of 22 that have no magnetic order. Its competing phases and elements may have used any of our builds. Put on one zero, their energies agreed within 0.13 meV per atom in nine of ten, but about one magnetic run in fifty ended in another state."}, "notes": ["The moments are spins alone, and a site's is that within a sphere whose radius is about 0.4 of its atom's shortest bond.", "A label such as Co2 counts that element's sites, in the structure's order.", "The values with spin–orbit coupling rest on a further run, with no atom moved and the spins started along c. All the others leave it out.", "r²SCAN puts the magnetic metals Cr, Fe and Co too low in energy beside many of their compounds, so one that has been made can seem unstable, most of all where that element is among its competing phases. r²SCAN puts grey tin, the reference for Sn, about 0.1 eV per atom too far below white tin, the metal (against the real difference in Mehl et al., arXiv:2010.07168). So a metal's formation energy can be about 0.1 eV too high for each Sn atom, as our fit to measured intermetallics also finds, with a wide scatter. That changes its energy above the hull only where elemental Sn is a competing phase.", "Plain r²SCAN's moments in the antiferromagnetic metals that we tested were about right where the measured ones are large, but 1 to 2 μB too high where those are about 2 μB or less. Plain r²SCAN also gives moments, small or large, to many metals that have no magnetic order."], "caution": "Some of these results are doubtful; see the notes after them.", "structure": {"cell": {"a": 6.027, "b": 3.526, "c": 18.118, "beta": 90.54}, "sites": [["Co", "1a", 0, 0, 0], ["Co", "1h", 0.5, 0.5, 0.5], ["Co", "2m", 0.0085, 0, 0.67], ["Co", "2n", 0.4941, 0.5, 0.8315], ["Sn", "2m", 0.2874, 0, 0.5684], ["Sn", "2m", 0.2896, 0, 0.2358], ["Sn", "2m", 0.2931, 0, 0.9051], ["Sn", "2n", 0.2098, 0.5, 0.0712], ["Sn", "2n", 0.2106, 0.5, 0.402], ["Sb", "2n", 0.2088, 0.5, 0.7363]], "relaxed_in": "r²SCAN", "starting_structure": "a calculated one from the Alexandria database"}, "values": {"magnetic_order": "antiferromagnetic", "kind_of_order_is_decided_in_this_method": false, "net_moment_μB_per_formula_unit": 0.0, "site_moments_μB": {"Co2": [0.35, -0.35], "Co4": [0.39, -0.39]}, "with_spin_orbit": {"sizes_of_spin_moments_μB": {"Co": {"from": 0.0, "to": 0.35}}}, "without_it_on_the_same_k_points": {"sizes_of_spin_moments_μB": {"Co": {"from": 0.0, "to": 0.37}}}, "list_of_orders": [{"order": "the ground state's order (spins opposed in all of the Co2–Co2 pairs at 3.53 Å)", "energy_meV_per_magnetic_atom": -3.3}, {"order": "parallel spins", "energy_meV_per_magnetic_atom": 0}, {"order": "spins opposed in all of the Co1–Co1 pairs at 3.53 Å and all of the Co2–Co2 pairs at 3.53 Å", "energy_meV_per_magnetic_atom": 1.7}]}, "ground_state": {"method": "r²SCAN", "program": "dft", "energy_above_hull_meV_per_atom": 101}, "notes_on_the_results": {"notes": ["By their coarse meshes of k-points, the list's energies can be several meV off.", "The magnetic order is undecided, since the lowest states are too close to rank with confidence. One of them has a net moment of 0.4 μB per formula unit, and the values are for another. Spins are opposed in all of the Co2–Co2 pairs at 3.53 Å and in all of the Co4–Co4 pairs at 3.53 Å. The spins form alternating (010) layers, 3.5 Å apart. DFT often gives a metal weak moments that the real one lacks, so this one's may not be real.", "This is the lowest state found from 42 collinear starts. The list's distances and energies, per magnetic atom, are from rougher runs with fewer k-points, on the structure relaxed from parallel spins. With the full k-points, and relaxed only where that promised a gain, this state lies 0.9 meV per magnetic atom below parallel spins. Relaxing this order promised next to no gain, so its structure is the one to which the parallel start relaxed. The list leaves out the state without moments, which lies at +3.9. The atoms that count as magnetic here are half of the Co."]}}